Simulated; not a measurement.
{"formula": "Rb3CeAc2O6", "space_group": "C2/m", "property": "relaxed structure and formation energy", "method": {"name": "r²SCAN+U (U = 1 eV on Ce)", "program": "dft", "known_error": "On oxides and halides of Ce and uranium in our tests, it missed measured formation enthalpies by 0.04 eV per atom on average."}, "notes": ["A learned potential took the relaxation's first steps, and DFT finished it. No distortion of lower symmetry was looked for, except any that an order of spins or orbitals brings, so the crystal may be unstable against one.", "The values with spin–orbit coupling rest on a further run, with no atom moved and the spins started along c. All the others leave it out.", "The hull is built from a list of measured and predicted phases of these elements, in the same method. Most of those were relaxed by a learned potential and then loosely by DFT, which in a few left the potential's cell as it was.", "The energies of the metals with a U, and of O₂, F₂ and Cl₂, each have a shift that is fitted to measured formation enthalpies.", "A label such as Rb1 counts that element's sites, in the structure's order.", "The formation energy is relative to bcc Rb, Ce's fitted energy, fcc Ac and O₂'s fitted energy.", "Our list of phases has no other structure of this formula, so none was compared.", "Actinium has no stable isotope, so this crystal is radioactive.", "The electrons with a U may settle in several states, and this is the lowest that a search found in this cell. The moment on Ce is the spin alone, without the orbital moment, which opposes the spin and is usually larger.", "The formation energy isn't corrected for spin–orbit coupling.", "In our tests on UO₂, CeO₂ and CeF₃, the gap in r²SCAN+U was about 1 to 3 eV too narrow (against the measured gaps in Chen and Kaltsoyannis, J. Phys. Chem. C 126, 11426, 2022; Lukens et al., Chemical Science, 2023; and Itoh et al., Journal of Luminescence, 2009).", "r²SCAN+U can choose the wrong magnetic order, or give one to a crystal that really has none."], "caution": "Some of these results are doubtful; see the notes after them.", "values": {"formation_energy_eV_per_atom": -2.856, "energy_above_hull_meV_per_atom": 4, "band_gap_eV": 1.05, "gap_is_direct": true, "least_direct_gap_eV": 1.05, "density_g_per_cm3": 6.35, "volume_Å3_per_atom": 20.63, "magnetic_order": "ferromagnetic", "kind_of_order_is_decided_in_this_method": false, "net_moment_μB_per_formula_unit": 1.0, "band_gap_with_spin_orbit_eV": 1.02, "dimensions_of_bonding": 3, "is_polar": false, "nearest_neighbours_Å": {"Ce–O": 2.45, "Ac–O": 2.55, "Rb–O": 2.97}, "neighbours": {"Rb1": "6 O (4 at 2.99 and 2 at 3.07 Å) [RbO₆ octahedron, angles 76 to 104°]", "Rb2": "6 O (2 at 2.97, 2 at 2.99 and 2 at 3.10 Å) [RbO₆ octahedron, angles 76 to 103°]", "Ce": "6 O at 2.45 Å [CeO₆ octahedron, angles 82 to 98°]", "Ac": "6 O at 2.55 Å [AcO₆ octahedron, angles 79 to 99°]", "O1": "1 Ce at 2.45 Å, 2 Ac at 2.55 Å and 3 Rb (2 at 2.97 and 1 at 3.07 Å)", "O2": "1 Ce at 2.45 Å, 2 Ac at 2.55 Å and 3 Rb (2 at 2.99 and 1 at 3.10 Å)"}, "shortest_distances_of_other_pairs_Å": {"Rb–Rb": 3.73, "Ac–Ac": 3.81, "Ce–Ac": 3.81, "Rb–Ce": 3.93, "Rb–Ac": 3.95}, "lowest_mixture_of_other_formulas": [{"formula": "RbAcO2", "space_group": "R-3m", "share_of_atoms": 0.667, "formation_energy_eV_per_atom": -2.822, "structure_is_by_analogy": true}, {"formula": "RbCeO2", "space_group": "R-3m", "share_of_atoms": 0.333, "formation_energy_eV_per_atom": -2.936, "structure_is_by_analogy": true}], "energy_above_that_mixture_meV_per_atom": 4}, "structure": {"cell": {"a": 6.599, "b": 11.431, "c": 6.922, "beta": 108.5}, "sites": [["Rb", "2a", 0, 0, 0], ["Rb", "4g", 0, 0.3367, 0], ["Ce", "2d", 0, 0.5, 0.5], ["Ac", "4h", 0, 0.1669, 0.5], ["O", "4i", 0.2393, 0, 0.6846], ["O", "8j", 0.2227, 0.339, 0.6851]], "relaxed_in": "r²SCAN+U (U = 1 eV on Ce)", "before_relaxation": {"source": "a calculated one from the Alexandria database", "space_group": "C2/m", "cell": {"a": 6.621, "b": 11.472, "c": 7.008, "beta": 108.3}, "sites": [["Rb", "2a", 0, 0, 0], ["Rb", "4g", 0, 0.3374, 0], ["Ce", "2d", 0, 0.5, 0.5], ["Ac", "4h", 0, 0.1668, 0.5], ["O", "4i", 0.2409, 0, 0.6807], ["O", "8j", 0.2196, 0.3405, 0.6806]]}}, "notes_on_the_results": {"notes": ["The lowest orders that were compared lie within 1 meV per magnetic atom of each other, so in this method the crystal would order only below about 10 K, if at all, unless other pairs of spins couple more strongly.", "Through its 6 O, Ce shares edges with 6 Ac. Through its 6 O, Ac shares edges with 3 Ce and 3 Ac. That count leaves out Rb.", "The magnetic order is undecided, since the lowest states are too close to rank with confidence.", "Occupations of the f shells' natural orbitals, out of 1 for each spin, with U = 1 eV on Ce: Ce, majority 0.98, 0.05, 0.03 × 2, 0.01 × 3 and minority 0.03, 0.02 × 2, 0.01 × 3, 0.00.", "The band gap is direct, at Γ. Both edges of the gap belong to the majority spin."]}, "run_times": {"relaxation_and_ground_state": ["The learned potential PET-MAD, first guess at the structure, which DFT may not use (12 atoms): 13 s on 4 vCPUs (AMD EPYC).", "r²SCAN+U single point, 11 runs: from 17 s (12 atoms, 3×3×3 k-mesh, spin-polarised, light settings) to 93 s (24 atoms, 18 k-points, spin-polarised, light settings) on 4 vCPUs (Intel Xeon), summing to 9.5 min.", "r²SCAN+U single point, 5 runs (spin-polarised): from 10 s (24 atoms, 18 k-points, light settings) to 60 s (24 atoms, 96 k-points) on 16 vCPUs, summing to 2.3 min.", "r²SCAN+U search for the lowest filling of the orbitals, 2 runs (12 atoms, 18 k-points, spin-polarised, light settings): 16 to 28 s each on 4 vCPUs (Intel Xeon).", "r²SCAN+U relaxation (12 atoms, 100 k-points, spin-polarised, 7 steps): 69 s on 16 vCPUs (AMD EPYC).", "r²SCAN+U single point with band energies, 2 runs (12 atoms, 192 k-points, spin-polarised): 26 s (bands at 75 k-points) and 40 s (bands at 5 k-points) on 16 vCPUs.", "r²SCAN+U single point with band energies (12 atoms, 3×3×3 k-mesh, bands at 12 k-points, spin-polarised): 35 s on 4 vCPUs (Intel Xeon).", "r²SCAN+U+SOC single point with band energies (12 atoms, 3×3×3 k-mesh, bands at 12 k-points): 86 s on 16 vCPUs (Intel Xeon).", "Together these used 2.3 vCPU-hours."]}}